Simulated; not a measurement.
{"formula": "SrAs2O6", "space_group": "P-31m", "property": "surface energy and band edges", "of": {"face": "(1 0 -1 0)", "termination": "2 O, with As at 0.21 Å beneath it as cut"}, "method": {"name": "r²SCAN on a slab, with HSE06 for the band edges that are marked so", "program": "dft", "known_error": "In our tests on ten faces, ionisation energies were on average 0.4 eV off in HSE06 and 0.8 in r²SCAN, and up to 1.1 and 1.7 too low (MgO), and seven faces' affinities 0.3 and 0.4 eV off on average, and up to 0.9 and 1.2; the surface energy is untested."}, "notes": ["The band edges are the crystal's own, and leave out the face's states in the gap.", "The cut breaks 15.0 As–O (1.84 Å) bonds per nm², for the two new faces together.", "The slab is bare and stoichiometric. A learned potential (PET-OMat) chose its cut and starting positions, from which r²SCAN relaxed it, with its middle held. A reconstruction may have been missed.", "The remaining notes are on the crystal's structure and ground state.", "The gap in r²SCAN is typically 20 to 30% too narrow, by our tests."], "values": {"surface_energy_J_per_m2": 0.96, "ionisation_energy_eV": 8.96, "electron_affinity_eV": 4.56, "ionisation_energy_hse06_eV": 9.83, "electron_affinity_hse06_eV": 4.24, "gap_at_face_eV": 3.91, "filled_surface_states_above_valence_top_eV": 0.49, "tensile_surface_stress_averaged_over_directions_N_per_m": 1.3, "outer_atoms_move_out_from_slab_middle_A": {"O": 0.32}}, "structure": {"cell": {"a": 4.871, "c": 5.461}, "sites": [["Sr", "1a", 0, 0, 0], ["As", "2d", "1/3", "2/3", 0.5], ["O", "6k", 0.3829, 0, 0.31]], "relaxed_in": "r²SCAN", "starting_structure": "a calculated one from the Materials Project", "slab": {"atoms": 45, "thickness_A": 21.1, "surface_cell": {"a": 4.87, "b": 5.46, "gamma": 90.0}}}, "ground_state": {"method": "r²SCAN", "program": "dft", "energy_above_hull_meV_per_atom": 0, "magnetic_order": "none"}, "notes_on_the_results": {"notes": ["Another cut of this face gives 0.99 J/m²."]}, "run_times": {"this_property": ["The learned potential PET-OMat, first guess at the structure, which DFT may not use (9 atoms): 8 s on 4 vCPUs (AMD EPYC).", "The learned potential PET-OMat, screening and relaxations of candidate slabs, 3 runs (at most 128 atoms): from 80 s (1 face) to 9.4 min (13 faces) on 16 vCPUs, summing to 13 min.", "r²SCAN relaxation in a fixed cell, 8 runs (cell with vacuum): from 11 s (27 atoms, 12 k-points, 5 steps) to 75 s (90 atoms, 8 k-points, 6 steps) on 16 vCPUs, summing to 4.5 min.", "r²SCAN single point, 9 runs: from 6 s (9 atoms, 120 k-points) to 30 s (45 atoms, 6 k-points, cell with vacuum) on 4 vCPUs, summing to 2.5 min.", "r²SCAN single point, 7 runs (cell with vacuum): from 15 s (54 atoms, 6 k-points) to 51 s (90 atoms, 10 k-points) on 16 vCPUs, summing to 3.4 min.", "r²SCAN single point with band energies, 4 runs (cell with vacuum): from 44 s (45 atoms, 20 k-points, bands at 38 k-points) to 1.8 min (72 atoms, 12 k-points, bands at 22 k-points) on 16 vCPUs, summing to 5.0 min.", "r²SCAN single point with band energies, 2 runs (9 atoms, bands at 1 k-point): 5 s (4×4×4 k-mesh) and 8 s (81 k-points) on 4 vCPUs (AMD EPYC).", "HSE06 single point with band energies (9 atoms, 4×4×4 k-mesh, bands at 5 k-points): 9 s on 16 vCPUs (AMD EPYC).", "HSE06 single point, 4 runs (cell with vacuum): from 2.0 min (27 atoms, 9 k-points) to 11 min (54 atoms, 6 k-points) on 16 vCPUs (AMD EPYC), summing to 25 min.", "Together these used 14 vCPU-hours.", "These runs were for 4 cuts of its faces together."]}}